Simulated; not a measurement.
{"subject": "Segregation of Ti in place of Si to the Σ11 (113)[1-10] symmetric tilt boundary of NiSi2 (fluorite)", "series": ["Guests in place of Si at the Σ11 (113)[1-10] symmetric tilt boundary of NiSi2 (fluorite), in which the guest changes", "Ti in place of Si at the grain boundaries of NiSi2 (fluorite), in which the boundary changes"], "method": "Plane-wave PAW r²SCAN, at a cutoff of 480 eV, with no spin–orbit coupling, zero-point energy or entropy. The periodic cell has 126 sites and one guest for every 0.72 nm² of the boundary, 8.5 Å from its images. Its size is fixed, and its second boundary, whose atoms are held, is 11.7 Å away. The learned potential PET-MAD proposed forms at the boundary from 41 starts. r²SCAN relaxed 5 of those forms, mostly the likeliest to be lowest. The perfect crystal, in a cell of 96 sites, was searched likewise. Throughout, the perfect crystal included, the guest replaces one Si atom. It may prefer another sort of site, which isn't compared here. A guest beside a vacancy wasn't tried, and a large one may lie lower there. Relaxations ran to 0.015 eV/Å, looser than the program's default, on 5 k-points with a Gaussian smearing of 0.25 eV. Each energy is a single point on 35 k-points, at a smearing of 0.15 eV, with a search for lower electronic states, extrapolated to no smearing. In those the program solves a few k-points and interpolates to the rest, which isn't its default, and the search's trials take a coarser mesh. The other cells' meshes are about as dense. The other methods are such single points on r²SCAN's lowest structures, scaled to their own volume of NiSi2: PBEsol (360 eV, lengths × 1.0007) and RPBE (360 eV, lengths × 1.0174). Neighbours are an element's atoms up to 1.25 times as far as its nearest. A segregation energy is a form's energy less that of the guest's lowest form in the perfect crystal, so a negative one means that the boundary binds it. Whether the guest would dissolve or precipitate isn't tested.", "known_errors": "In our tests on 6 cases in conducting compounds, twice the area moved the lowest segregation energy by 0.03 eV on average (3% of the mean size, and at most 0.05 eV), and the change in the work of separation by 0.02 eV on average (2% of the mean size, and at most 0.03 eV). Harder searches on other potentials found a form over 0.05 eV lower, in the bulk or at the boundary, in 1 of 20 random cases, and on the faces in 1 of 20. The wider cells were of NiAl, RuAl and TiN, the searches were in those, ZrN and TaN, and neither had a silicide or an antisite. ", "lab_check": "Too few measurements could be compared to pass or fail our segregation energies in conducting compounds. Against the only one, a loosely measured free energy in NiAl, r²SCAN bound the guest too strongly, by 438% of the measured size.", "clean_boundary": {"method": "r²SCAN", "crystal": "fluorite", "sigma": 11, "disorientation_deg": 50.48, "energy_J_m2": 0.734, "excess_volume_A": 0.31, "work_of_separation_J_m2": 2.15, "roomiest_hole_radius_A": 2.31, "roomiest_hole_radius_in_the_bulk_A": 2.33, "repeat_in_coincidence_cells": 1, "found_by": "A search of 2,707 trials on interatomic potentials, ranked by the learned PET-MAD, varied the grains' slide, the boundary's number of atoms and its repeat, at the crystal's composition. r²SCAN relaxed the lowest candidates, and this is the lowest of those that ended soundly, or the simplest that ties with it."}, "in_the_perfect_crystal": [{"form": "in place of Si", "r²SCAN": {"site_without_the_guest": {"neighbours": "4 Ni at a mean 2.33 Å and 6 Si at a mean 2.69 Å", "Voronoi_volume_A3": 14.0}, "guest_to_neighbours_A": {"Ni": [2.42, 2.42, 2.42, 2.42], "Si": [2.69, 2.69, 2.69, 2.69, 2.7, 2.7]}, "guest_Voronoi_volume_A3": 14.6, "largest_move_of_the_host_A": 0.09, "guest_Bader_charge_e": 1.42}}], "at_the_boundary": [{"form": "in place of Si, on the plane", "such_places_per_nm2": 4.16, "r²SCAN": {"site_without_the_guest": {"neighbours": "3 Ni at a mean 2.38 Å and 4 Si at a mean 2.54 Å", "Voronoi_volume_A3": 14.8}, "guest_off_that_site_A": 0.42, "guest_to_neighbours_A": {"Si": [2.44, 2.67, 2.75, 2.75, 2.84, 2.84], "Ni": [2.49, 2.65, 2.65, 2.86, 2.86]}, "guest_Voronoi_volume_A3": 15.2, "largest_move_of_the_host_A": 0.28, "guest_Bader_charge_e": 1.43, "segregation_energy_eV": -1.32}}, {"form": "in place of Si, 0.5 Å from the plane (the roomiest site)", "such_places_per_nm2": 4.16, "r²SCAN": {"site_without_the_guest": {"neighbours": "3 Ni at a mean 2.36 Å and 4 Si at a mean 2.48 Å", "Voronoi_volume_A3": 15.3}, "guest_off_that_site_A": 1.35, "guest_to_neighbours_A": {"Si": [2.47, 2.57, 2.64, 2.74, 2.78, 2.79, 3.07], "Ni": [2.76, 2.76, 2.86, 2.9, 3.1, 3.25]}, "guest_Voronoi_volume_A3": 15.6, "largest_move_of_the_host_A": 0.74, "guest_Bader_charge_e": 1.35, "segregation_energy_eV": -0.16}}, {"form": "in place of Si, 2.1 Å from the plane (the tightest site)", "such_places_per_nm2": 8.31, "r²SCAN": {"site_without_the_guest": {"neighbours": "4 Ni at a mean 2.35 Å and 6 Si at a mean 2.70 Å", "Voronoi_volume_A3": 14.1}, "guest_to_neighbours_A": {"Ni": [2.41, 2.42, 2.43, 2.48], "Si": [2.57, 2.64, 2.71, 2.72, 2.75, 2.75]}, "guest_Voronoi_volume_A3": 14.6, "largest_move_of_the_host_A": 0.13, "guest_Bader_charge_e": 1.44, "segregation_energy_eV": 0.08}}, {"form": "off its site, 0.7 Å from the plane, with one Si site left empty 2.5 Å away", "such_places_per_nm2": 8.31, "r²SCAN": {"site_without_the_guest": {"neighbours": "4 Ni at a mean 2.37 Å and 6 Si at a mean 2.77 Å", "Voronoi_volume_A3": 14.8}, "guest_off_that_site_A": 2.53, "guest_to_neighbours_A": {"Si": [2.53, 2.53, 2.59, 2.66, 2.69, 2.76, 2.98], "Ni": [2.74, 2.76, 2.8, 2.85, 2.95]}, "guest_Voronoi_volume_A3": 15.4, "largest_move_of_the_host_A": 1.35, "guest_Bader_charge_e": 1.36, "segregation_energy_eV": 0.22}}, {"form": "in place of Si, 3.1 Å from the plane", "such_places_per_nm2": 8.31, "r²SCAN": {"site_without_the_guest": {"neighbours": "4 Ni at a mean 2.32 Å and 5 Si at a mean 2.70 Å", "Voronoi_volume_A3": 14.5}, "guest_off_that_site_A": 0.35, "guest_to_neighbours_A": {"Ni": [2.37, 2.38, 2.49, 2.58], "Si": [2.74, 2.75, 2.77, 2.78, 2.83, 2.97, 3.01]}, "guest_Voronoi_volume_A3": 15.6, "largest_move_of_the_host_A": 0.36, "guest_Bader_charge_e": 1.45, "segregation_energy_eV": 0.56}}], "lowest_form": {"segregation_energy_eV": {"r²SCAN": -1.32, "PBEsol": -1.24, "RPBE": -1.12}, "agreement": "The methods agree on the sign. In r²SCAN, PBEsol and RPBE the boundary binds the guest. They span 0.20 eV, or 15% of the largest."}, "cohesion": {"method": "The cell is parted at the weakest cut that was found for the clean boundary (others may be as weak) by 13 Å of vacuum, with a dipole correction, and relaxed. The change in the work of separation is the guest's energy on the faces less that in its lowest form at the boundary (Rice and Wang's measure), so a positive one strengthens it and a negative one embrittles it. This is ideal brittle parting, with no plasticity, and it matters only as far as the guest gathers there. r²SCAN relaxed 4 of the potential's forms on the faces.", "lab_check": "Too few measurements could be compared to pass or fail our changes to cohesion in conducting compounds. r²SCAN had the right sign for 0 of 2 guests that mechanical tests find to strengthen NiAl's boundaries, or for 2 of 2 with the guest left where the cut finds it. No other compound was checked.", "with_the_guest_in_its_lowest_form_on_or_just_under_either_face": {"form": "0.9 Å beneath the outermost plane of a face that ends in Ni and Si, though open to the vacuum, with one Si site left empty 2.1 Å away", "r²SCAN": {"site_without_the_guest": {"neighbours": "2 Ni at a mean 2.34 Å and 3 Si at a mean 2.60 Å"}, "guest_off_that_site_A": 2.09, "guest_to_neighbours_A": {"Si": [2.47, 2.51, 2.51, 2.54, 2.61, 2.67], "Ni": [2.67, 2.73, 2.78, 2.8, 2.93]}, "largest_move_of_the_host_A": 0.32, "guest_Bader_charge_e": 1.32, "change_in_work_function_eV": -0.34, "segregation_energy_eV": -0.07}, "change_in_work_of_separation_eV_per_guest": {"r²SCAN": 1.26, "PBEsol": 1.02, "RPBE": 0.89}, "at_this_coverage": {"r²SCAN": {"J_m2": 0.28, "percent_of_the_clean_work": 13.0}}, "agreement": "The methods agree on the sign. In r²SCAN, PBEsol and RPBE it raises the work of separation of the boundary. They span 0.37 eV, or 29% of the largest."}, "with_the_guest_left_where_that_cut_finds_it": {"form": "in place of Si, 0.5 Å beneath the outermost plane of a face that ends in Ni and Si, though open to the vacuum", "r²SCAN": {"site_without_the_guest": {"neighbours": "3 Ni at a mean 2.43 Å and 5 Si at a mean 2.69 Å"}, "guest_to_neighbours_A": {"Ni": [2.52, 2.55, 2.56], "Si": [2.65, 2.66, 2.75, 2.75, 2.89]}, "largest_move_of_the_host_A": 0.15, "guest_Bader_charge_e": 1.4, "change_in_work_function_eV": -0.22, "segregation_energy_eV": 0.74}, "change_in_work_of_separation_eV_per_guest": {"r²SCAN": 2.07, "PBEsol": 2.03, "RPBE": 1.84}, "at_this_coverage": {"r²SCAN": {"J_m2": 0.46, "percent_of_the_clean_work": 21.4}}, "agreement": "The methods agree on the sign. In r²SCAN, PBEsol and RPBE it raises the work of this parting, which isn't the easiest. They span 0.23 eV, or 11% of the largest."}}, "structure": {"about": "The lowest form at the boundary, relaxed in r²SCAN, in Å, from the guest outwards. The boundary is normal to z.", "cell": [[5.713, -6.316, 0.0], [5.713, 6.316, 0.0], [0.0, 0.0, 23.364]], "atoms": "Ti 0.00 0.00 0.00; Si -1.52 1.90 0.00; Ni -0.02 -2.49 0.00; Ni 1.66 0.60 1.97; Ni 1.66 0.60 -1.98; Si 2.15 1.59 0.00; Si 1.79 -1.62 1.30; Si 1.80 -1.62 -1.31; Si -1.91 -1.66 1.29; Si -1.91 -1.66 -1.29; Ni -2.07 0.63 1.86; Ni -2.07 0.63 -1.87; Si -0.21 1.14 3.02; Si -0.21 1.14 -3.03; Si -3.38 0.10 0.00; Si 1.74 2.93 2.08; Si 1.74 2.94 -2.08; Si -0.16 -3.45 2.11; Si -0.15 -3.45 -2.11; Si 4.11 0.16 0.00; Si -2.10 3.00 2.10; Si -2.10 3.01 -2.11; Si 1.72 -0.57 3.88; Si 1.72 -0.56 -3.88; Ni 3.74 -2.16 0.00; Si -2.09 -0.54 3.83; Si -2.09 -0.54 -3.83; Ni 1.90 4.08 0.00; Ni 1.72 -2.84 3.34; Ni 1.73 -2.84 -3.35; Si 0.42 -4.79 0.00; Ni -2.08 -2.80 3.32; Ni -2.08 -2.80 -3.32; Ni -0.18 3.47 3.34; Ni -0.18 3.47 -3.35; Si -0.05 4.65 1.31; Si -0.05 4.65 -1.31; Si 3.59 1.14 3.05; Si 3.59 1.14 -3.05; Si -0.18 -2.28 4.55; Si -0.18 -2.28 -4.56; Ni -0.20 -0.03 5.12; Si -3.99 1.12 3.01; Ni -0.20 -0.03 -5.12; Si -3.99 1.12 -3.01; Si -0.17 2.28 5.34; Si -0.17 2.28 -5.35; Ni -0.25 -5.76 1.96; Ni -0.25 -5.76 -1.96; Si 3.63 -2.28 4.57; Si 3.63 -2.27 -4.57; Ni 3.62 -0.02 5.15; Ni 3.62 -0.02 -5.15; Si 1.73 4.04 4.55; Si 1.73 4.04 -4.55; Ni -3.99 -0.02 5.12; Ni -3.99 -0.02 -5.12; Si 1.71 0.55 6.32; Si 1.71 0.55 -6.32; Si -2.09 0.55 6.31; Si -2.09 0.55 -6.32; Si 1.73 -4.04 5.34; Si 1.73 -4.03 -5.35; Si -0.19 5.74 3.87; Si -0.19 5.74 -3.88; Si -2.07 -4.02 5.33; Si -2.07 -4.02 -5.34; Si -0.19 -1.21 7.10; Si -0.19 -1.21 -7.10; Ni 1.74 2.86 6.52; Ni 1.74 2.86 -6.53; Ni -0.17 -3.46 6.53; Ni -0.17 -3.46 -6.53; Ni -2.07 2.86 6.53; Ni -2.08 2.86 -6.54; Si 3.62 -1.21 7.11; Si 3.62 -1.21 -7.12; Si -4.00 -1.21 7.10; Si -4.00 -1.20 -7.10; Si -0.17 3.39 7.81; Si 1.73 -2.93 7.81; Si -0.17 3.39 -7.82; Ni 1.70 -0.66 8.32; Si 1.73 -2.93 -7.82; Ni 1.70 -0.66 -8.33; Si -0.18 -5.77 6.32; Si -0.18 -5.77 -6.32; Si -2.08 -2.93 7.81; Si -2.08 -2.93 -7.82; Ni -2.10 -0.66 8.32; Ni -2.10 -0.66 -8.33; Si 1.76 1.70 8.61; Si 1.76 1.70 -8.61; Si -2.05 1.69 8.62; Si -2.05 1.69 -8.62; Si -0.22 -0.12 9.59; Si -0.22 -0.12 -9.59; Si -0.15 -4.62 8.61; Si -0.15 -4.62 -8.62; Ni -0.12 2.22 9.74; Ni -0.12 2.22 -9.74; Ni -0.19 5.66 8.33; Ni -0.19 5.66 -8.33; Si 3.59 -0.12 9.59; Si 3.59 -0.12 -9.59; Si -4.02 -0.11 9.59; Si -4.02 -0.12 -9.59; Si 1.59 -1.83 10.35; Si 1.59 -1.83 -10.35; Ni 3.69 2.22 9.74; Ni 3.69 2.22 -9.74; Ni 1.79 -4.10 9.74; Ni 1.79 -4.10 -9.74; Si -2.22 -1.83 10.35; Si -2.22 -1.83 -10.35; Si -0.31 4.49 10.35; Si -0.31 4.49 -10.35; Ni -0.33 -1.24 11.68; Si -0.79 1.21 11.68; Si 1.15 2.71 11.68; Si 3.02 1.21 11.68; Si -0.75 -3.61 11.68; Ni 3.47 -1.24 11.68; Si -2.66 2.71 11.68; Ni -4.14 -1.24 11.68; Si -4.60 1.21 11.68"}, "run_times": ["relaxations with the learned potential PET-MAD, which propose the guest's sites, 3 runs (96 to 126 atoms): 50 to 308 s each on 16 vCPUs (AMD EPYC).", "r²SCAN relaxation, 19 runs (96 to 126 atoms): 52 to 1,457 s each on 8 vCPUs (AMD EPYC, Intel Xeon).", "r²SCAN single point, with a search for lower electronic states, in the DFT code, 2 runs (96 atoms): 416 to 801 s each on 8 vCPUs (AMD EPYC).", "PBEsol stresses of the perfect crystal, for its lattice, in the DFT code (3 atoms): 6 s on 16 vCPUs (AMD EPYC).", "PBEsol single point, with a search for lower electronic states, in the DFT code, 4 runs (96 to 126 atoms): 155 to 369 s each on 8 vCPUs (AMD EPYC, Intel Xeon).", "RPBE stresses of the perfect crystal, for its lattice, in the DFT code (3 atoms): 6 s on 16 vCPUs (AMD EPYC).", "RPBE single point, with a search for lower electronic states, in the DFT code, 4 runs (96 to 126 atoms): 210 to 465 s each on 8 vCPUs (AMD EPYC, Intel Xeon).", "r²SCAN single point, with a search for lower electronic states, in the DFT code (126 atoms): 53 s on one H200.", "r²SCAN single point, with a search for lower electronic states, in the DFT code, 7 runs (126 atoms): 406 to 1,502 s each on 16 vCPUs (AMD EPYC, Intel Xeon).", "r²SCAN single point, with a search for lower electronic states, in the DFT code (126 atoms): 47 s on one H100.", "PBEsol single point, with a search for lower electronic states, in the DFT code, 2 runs (126 atoms): 249 to 261 s each on 16 vCPUs (AMD EPYC).", "PBEsol single point, with a search for lower electronic states, in the DFT code (126 atoms): 24 s on one H100.", "RPBE single point, with a search for lower electronic states, in the DFT code, 2 runs (126 atoms): 253 to 292 s each on 16 vCPUs (AMD EPYC, Intel Xeon).", "RPBE single point, with a search for lower electronic states, in the DFT code (126 atoms): 24 s on one H100."]}